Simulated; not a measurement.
{"formula": "V14CrIr", "space_group": "Cmmm", "property": "plasma frequency and Fermi velocity", "method": {"name": "r²SCAN", "program": "The DFT code and BoltzTraP2 26.3.1", "known_error": "In our tests on 28 metals, its plasma frequencies missed the measured ones by 13% in the median and were mostly too high, most of all in the magnets Fe and FeSn, at 1.7 and 2.6 times the measured."}, "notes": ["BoltzTraP2 interpolated the bands from 3268 irreducible k-points. The sums over the Fermi surface are at 300 K, without spin–orbit coupling. The plasma frequency is Drude's, unscreened. All electrons are taken to have one mean free path λ, which isn't calculated. Correlations that make electrons heavier are left out.", "These are the figures of the magnetic order that is given, and can change much with that order.", "The remaining notes are on the crystal's structure and ground state.", "r²SCAN puts the magnetic metals Cr, Fe and Co too low in energy beside many of their compounds, so one that has been made can seem unstable, most of all where that element is among its competing phases.", "r²SCAN can give a metal moments that are too large, or that the real one lacks, and can choose the wrong order."], "values": {"plasma_frequency_eV": 5.01, "rms_fermi_velocity_1e5_m_per_s": 3.3, "resistivity_times_mean_free_path_1e-16_ohm_m2": 7.08, "lowest_plasma_frequency_eV": 4.11, "highest_plasma_frequency_eV": 6.07, "resistivity_times_mean_free_path_along_best_axis_1e-16_ohm_m2": 4.89, "resistivity_times_mean_free_path_along_worst_axis_1e-16_ohm_m2": 10.6, "spin_polarisation_of_current_percent": -1}, "structure": {"cell": {"a": 5.934, "b": 8.425, "c": 8.423}, "sites": [["V", "2a", 0, 0, 0], ["V", "2b", 0.5, 0, 0], ["V", "4e", 0.25, 0.25, 0], ["V", "4f", 0.25, 0.25, 0.5], ["V", "8n", 0, 0.2507, 0.2478], ["V", "8o", 0.2551, 0, 0.2511], ["Cr", "2c", 0.5, 0, 0.5], ["Ir", "2d", 0, 0, 0.5]], "relaxed_in": "r²SCAN", "starting_structure": "a guess, made by putting other elements into another crystal's structure, and relaxing or resizing it with learned potentials"}, "ground_state": {"method": "r²SCAN", "program": "dft", "energy_above_hull_meV_per_atom": 14, "magnetic_order": "ferrimagnetic"}, "notes_on_the_results": {"notes": ["The plasma frequency is 6.07 eV along a, 4.64 along b and 4.11 along c, with a root mean square of 5.01.", "The resistivity times λ is 4.89 × 10⁻¹⁶ Ω m² along a, 8.01 along b and 10.6 along c, with a harmonic mean of 7.08.", "The mean plasma frequency is 3.53 eV for the majority spin and 3.55 eV for the minority spin, which add in squares. In these sums the two spins have 0.64 and 0.52 states per eV and atom, with root-mean-square velocities of 3.13 and 3.50 × 10⁵ m/s. With one relaxation time, the current's spin polarisation is 1%, in favour of the minority spin."]}, "run_times": {"this_property": ["r²SCAN single point with band energies, 19 runs (16 atoms, 968 k-points, spin-polarised): from 70 s (bands at 78 k-points) to 2.1 min (bands at 320 k-points) on 16 vCPUs (AMD EPYC), summing to 30 min.", "BoltzTraP2, band interpolation and Boltzmann transport, 4 runs (16 atoms, 33 bands): from 6 s (78 irreducible k-points) to 16 s (1,193 irreducible k-points) on 4 vCPUs (AMD EPYC), summing to 41 s.", "BoltzTraP2, band interpolation and Boltzmann transport (16 atoms, 34 bands, 3,268 irreducible k-points): 80 s on 32 vCPUs (AMD EPYC).", "Together these used 8.6 vCPU-hours."]}}